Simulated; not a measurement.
{"formula": "Tb2MnGa6", "space_group": "Fm-3m", "property": "Bader charges", "method": {"name": "r²SCAN, with Bader's analysis of the density", "program": "our DFT code", "known_error": "In our tests on ten compounds of lanthanides with 4f in the core, our DFT code's charge on the lanthanide was 0.03 to 0.08 e higher than VASP's, and no other element's differed by more."}, "notes": ["A Bader charge is not an oxidation state: in a salt it's usually smaller, and in an alloy it also counts how the atoms share the space.", "Our own script averages the atoms' charges, and gives any maximum of the density on a bond between two like atoms of a non-metal or metalloid to those atoms.", "Electrons between the atoms, as in an electride, count as an atom's unless the density has a maximum there.", "The remaining notes are on the crystal's structure and ground state.", "Tb is calculated as trivalent, with its 4f electrons held in the core, so their moment and levels are left out. Its PAW file is pslibrary's, regenerated with an added f projector that was set by agreement with VASP.", "r²SCAN can give a metal moments that are too large, or that the real one lacks, and can choose the wrong order."], "values": {"mean_charges_e": {"Tb": 1.49, "Mn": 0.27, "Ga": -0.54}, "mean_basin_volumes_Å3": {"Tb": 17.6, "Mn": 13.6, "Ga": 19.5}}, "structure": {"cell": {"a": 8.72}, "sites": [["Tb", "8c", 0.25, 0.25, 0.25], ["Mn", "4a", 0, 0, 0], ["Ga", "24e", 0.2833, 0, 0]], "relaxed_in": "r²SCAN", "starting_structure": "a calculated one from the Materials Project"}, "ground_state": {"method": "r²SCAN", "program": "our DFT code", "energy_above_hull_meV_per_atom": 0, "magnetic_order_without_4f_moments": "ferromagnetic"}, "run_times": {"this_property": ["Our DFT code, r²SCAN single point with Bader charges (9 atoms, 8×8×8 k-mesh, spin-polarised): 29 s on 4 vCPUs (AMD EPYC)."]}}